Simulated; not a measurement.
{"subject": "In₂O₃ with Sb on 1.56% of the In sites (4.8×10²⁰ cm⁻³)", "series": ["Dopants on 1.56% of the In sites of In₂O₃ (4.8×10²⁰ cm⁻³)", "Sb on In in In₂O₃"], "host": {"name": "In₂O₃", "space_group": "Ia-3", "conventional_vectors_ang": {"a": [0.0, 0.0, -10.157], "b": [0.0, 10.157, 0.0], "c": [10.157, 0.0, 0.0]}, "about": "Its lattice was relaxed beforehand in our DFT code, with r²SCAN.", "conduction_edge_at": "Γ", "valence_edge_at": "0.19 of the way from Γ to H"}, "cell": {"about": "One neutral dopant in a periodic cell with the undoped lattice, so the dopants form an ordered array, all of them substitutional, with no pairs, clusters or compensating defects. It doesn't show whether so much can be dissolved, or how much of it would be active in a real sample. In particular, one neutral dopant can't form a negative DX centre by taking another's electron.", "formula": "In63O96Sb", "nearest_dopants_apart_ang": 14.4, "vectors_ang": [[0.0, 10.157, 10.157], [10.157, 0.0, 10.157], [10.157, 10.157, 0.0]]}, "structure": {"method": "r²SCAN in VASP 6.6.1 (our patched build), on a k-mesh of 3×3×3, through Γ, with our own optimiser. PBEsol first relaxed 12 starts with no symmetry in a cell of 80 atoms: the dopant on each of the 2 distinct sites, and on the best one or two, with its neighbours moved out or in, with a bond broken in either of two ways, and shaken. r²SCAN then relaxed the lowest few there, each with the symmetry that it nearly had, and the best once more with no symmetry and a bond stretched. That search was repeated in a cell of 40 atoms, where free electrons cost more, and its best form, if new, was tried too. The lowest, and up to five others that might be lower at this concentration, were then relaxed in this cell. A form with less symmetry is taken only if it's lower by about 0.03 eV. In r²SCAN, a dopant whose valence differs from the replaced atom's began with a moment, and unless one is given lost it, or was lower without it. A hybrid's own relaxation, which wasn't run, might trap a carrier that this leaves free.", "known_error": "The search can miss a lower form for a dopant with two or more spare electrons. ", "site": "In 8b, beside 6 O", "point_group": "-3", "keeps_the_site's_symmetry": true, "dopant's_move_ang": 0.0, "bonds_ang": ["O 2.036", "O 2.036", "O 2.036", "O 2.036", "O 2.036", "O 2.036"], "the_replaced_atom's_bonds_ang": ["O 2.183", "O 2.183", "O 2.183", "O 2.183", "O 2.183", "O 2.183"], "atoms_near_the_dopant_ang": ["Sb 0.000 0.000 0.000", "O 1.339 1.276 -0.851", "O -1.340 -1.276 0.851", "O 0.851 -1.340 -1.276", "O 1.276 -0.851 1.340", "O -0.851 1.339 1.276", "O -1.276 0.851 -1.340", "In 2.212 0.003 -2.564", "In -0.003 2.564 -2.212", "In -2.212 -0.003 2.564", "In 0.003 -2.564 2.212", "In -2.565 2.211 0.003", "In 2.564 -2.212 -0.003", "In 2.549 2.900 0.030", "In -2.549 -2.900 -0.030", "In -2.900 -0.030 -2.549", "In 0.030 2.549 2.900", "In 2.900 0.029 2.549", "In -0.030 -2.549 -2.900", "O 3.653 1.347 0.961", "O -3.653 -1.347 -0.961", "O -0.961 -3.653 -1.347", "O 1.346 0.961 3.653", "O 0.961 3.653 1.346", "O -1.347 -0.961 -3.653", "O 0.979 1.420 -3.691", "O 3.691 -0.979 -1.420", "O -0.979 -1.420 3.691", "O -3.691 0.979 1.420", "O 1.420 -3.691 0.979", "O -1.420 3.691 -0.979"]}, "lattice_strain": {"method": "r²SCAN in VASP 6.6.1 (our patched build): the doped cell's stress, less the undoped cell's and corrected for the plane waves' cutoff and the forces left on its atoms, over the host's stiffness. This is the strain that would free the cell, to first order, averaged over the dopant's orientations. It includes the free carriers' own effect. The bands below are at the undoped lattice, and the gap's further change is the undoped host's under this strain, in r²SCAN.", "known_error": "Against measured lattices, for 17 dopants in Si, Ge, diamond, GaAs, GaSb and two oxides, the median error in the strain over the dopants' density was 0.25 Å³, or 9%, with every sign right, which passed our check. In those oxides, Nb's in SrTiO₃ was 1% too large, and Sn's in In₂O₃ 37% too small. It has no layered host.", "mean_linear_strain_percent": 0.121, "linear_strain_over_the_dopants'_density_ang3": 2.54, "gap's_further_change_eV": -0.021}, "bands": {"method": "Each method is a self-consistent run in VASP 6.6.1 (our patched build) on the structure above, with a Gaussian smearing of 0.08 eV and no spin–orbit coupling. Our own script unfolds its orbitals by projecting them on the host's Bloch states. A doped cell's band edge is where most of the weight of the host's edge state has gone, so the dopant's own states may lie in the gap beyond it. Where the dopant splits degenerate states, an edge or valley is the mean of those that fold onto one k-point of the cell. Changes are from the same cell with no dopant, and an edge's own shift is against the mean potential at the cores of the host's atoms beyond the dopant's neighbours. A share on an atom is that of the weight within all the atoms' spheres. Carriers count as free where over half of their orbital (or 35%, if that gives a whole number of them) lies on the host's few states nearest the edge, or nearly all on its nearest dozen, and the edge itself holds some. Two filled orbitals that share one such state evenly count as one. The plane waves reach 430 eV, with the PAW files In_d_GW, O_GW and Sb_GW. The undoped host's Fermi surface for that many carriers comes from fine k-meshes of its primitive cell, in the same method, at 0 K, and gives the rigid bands' values. The unfolded band's shift and slope at one pair of k-points then give the values with the dopant, and those with the same carriers in a uniform background in its place. Those points lie away from the array's Bragg planes, on HSE06's surface for the nearest of 0.5, 1, 2 or 3 carriers in the cell. An ordered array also slows an orbital just by mixing in the host's states that it folds nearby, as a random alloy wouldn't. So the slope is divided by that which the same mixture of up to 14 of the nearest would have in the rigid bands. The Fermi level and the edges keep the array's repulsion between those states, except among nearly level ones, whose mean is taken. The optical mass is ne²/ε₀ωp², with ωp unscreened, so a measured plasma edge lies lower by about √ε∞. It has no enhancement by phonons. None of these functionals has the carriers' dynamical screening, which narrows a real doped crystal's gap, and only the hybrid has part of their exchange. The absorption edge is the lowest vertical transition that the carriers don't block, whether or not it's allowed, with no excitons or band tails. The band that holds no carriers is taken to shift as its edge does. The array folds host states near the conduction edge onto each other, and the dopant's self-consistent potential mixes them. The scattering potential is the root-mean-square matrix element between those that first become nearly level, about 0.99 eV from the edge and 0.54 Å⁻¹ apart, times the cell's volume. Where a second band is nearly level at the same wavevector, the mean includes the element with it too, which may be zero by symmetry. In the Born approximation the rate of scattering between them goes as its square. It isn't a mobility, and says nothing of scattering between other states. It's left out where the dopant mixes them strongly with further levels.", "known_error": "The masses missed our check against measured plasma energies: for 10 pairs of host and dopant, HSE06's median error was 32%, and the meta-GGAs' 19 to 34%. In HSE06, Mo in In₂O₃ got no mass, and counts as a miss. P in Ge was within 1%, Sn in In₂O₃ about 10% too light, C in GaAs 45% too heavy, and Nb in SrTiO₃ 65% too light. Two labs' masses for Al in ZnO themselves differ by a factor of 1.8. The rise of the absorption edge, or of the Fermi level over the valence edge, missed our check: for 10 donors in oxides and GaN, HSE06's was always above the measured one, by a median of 0.24 eV, or 82%, and the meta-GGAs' by 0.23 to 0.29 eV. It had the right order in 39 of the 41 pairs of one lab's samples that differ by over 0.05 eV. The gap's narrowing by carriers missed our check: for Si in β-Ga₂O₃ and Zn in GaAs, HSE06 gave only about 12% of that inferred from measurements, and the meta-GGAs about 5%. In our tests on F in ZnO and Al in Si, a cutoff of 620 eV with finer grids moved the meta-GGAs' change of gap, Fermi level and mass by at most 1%. For Al in 54 atoms of Si, a finer k-mesh moved HSE06's by 3%, 1% and under 1%. The array's shape matters. For 147 dopants in two shapes of cell, scaled to one concentration, r²SCAN's change of gap differed by a median of 0.012 eV (28% of it), and for one in ten by over 0.04 eV, or more than its own size. Between two shapes of cell, for 120 donors and acceptors in r²SCAN, the dopant's effect on the Fermi level differed by a median of 0.006 eV (2% of its depth), and for one in ten by over 0.04 eV (9%). Its effect on the mass differed by under 4% of the mass for nine in ten.", "r²SCAN, a meta-GGA": {"k_mesh": "3×3×3, through Γ", "spin": "It was run without spin.", "outcome": "Each dopant gives 2 free electrons to the host's conduction band, or 9.5×10²⁰ cm⁻³.", "undoped_gap_eV": 1.647, "gap_change_eV": -0.099, "conduction_edge": {"shift_eV": -0.116, "weight_kept_percent": 97, "on_the_dopant_percent": 2.4}, "valence_edge": {"shift_eV": -0.017, "weight_kept_percent": 92, "on_the_dopant_percent": 0.0}, "free_electrons": {"with_the_dopant": {"fermi_level_above_the_conduction_edge_eV": 1.188, "fermi_level_above_the_valence_edge_eV": 2.736, "absorption_edge's_rise_eV": 1.101, "optical_mass_in_electron_masses": 0.381, "unscreened_plasma_energy_eV": 1.86}, "undoped_in_a_uniform_background": {"gap_change_eV": -0.02, "fermi_level_above_the_conduction_edge_eV": 1.212, "absorption_edge's_rise_eV": 1.204, "optical_mass_in_electron_masses": 0.388, "unscreened_plasma_energy_eV": 1.84}, "undoped_with_rigid_bands": {"fermi_level_above_the_conduction_edge_eV": 1.207, "absorption_edge's_rise_eV": 1.219, "optical_mass_in_electron_masses": 0.389, "unscreened_plasma_energy_eV": 1.84, "states_at_the_fermi_level_per_eV_cm3": 1.6e+21}, "rigid_bands'_change_with_spin_orbit_coupling": {"fermi_level's_depth_eV": -0.001, "optical_mass_percent": 0}}, "band_at_the_fermi_surface": {"slope_over_the_undoped_band's": 1.02, "with_only_the_seven_nearest_put_down_to_the_array": 1.01, "with_the_array's_own_slowing": 0.84, "weight_kept_percent": 93, "on_the_dopant_percent": 2.5, "mostly_in_its_shell": "s", "on_the_replaced_atom_when_undoped_percent": 0.9}, "scattering_potential_for_electrons_eV_ang3": 160.0, "notes": ["The dopant's effect on the Fermi level's depth is uncertain, as another method's note shows."]}, "TASK, a meta-GGA made for band gaps": {"k_mesh": "3×3×3, through Γ", "spin": "It was run without spin.", "outcome": "Each dopant gives 2 free electrons to the host's conduction band, or 9.5×10²⁰ cm⁻³.", "undoped_gap_eV": 2.666, "gap_change_eV": -0.141, "conduction_edge": {"shift_eV": -0.162, "weight_kept_percent": 95, "on_the_dopant_percent": 3.8}, "valence_edge": {"shift_eV": -0.021, "weight_kept_percent": 93, "on_the_dopant_percent": 0.0}, "free_electrons": {"with_the_dopant": {"fermi_level_above_the_conduction_edge_eV": 1.085, "fermi_level_above_the_valence_edge_eV": 3.611, "absorption_edge's_rise_eV": 0.959, "optical_mass_in_electron_masses": 0.381, "unscreened_plasma_energy_eV": 1.86}, "undoped_in_a_uniform_background": {"gap_change_eV": -0.051, "fermi_level_above_the_conduction_edge_eV": 1.119, "absorption_edge's_rise_eV": 1.082, "optical_mass_in_electron_masses": 0.394, "unscreened_plasma_energy_eV": 1.83}, "undoped_with_rigid_bands": {"fermi_level_above_the_conduction_edge_eV": 1.11, "absorption_edge's_rise_eV": 1.124, "optical_mass_in_electron_masses": 0.396, "unscreened_plasma_energy_eV": 1.82, "states_at_the_fermi_level_per_eV_cm3": 1.6e+21}}, "band_at_the_fermi_surface": {"slope_over_the_undoped_band's": 1.04, "with_only_the_seven_nearest_put_down_to_the_array": 1.03, "with_the_array's_own_slowing": 0.73, "weight_kept_percent": 89, "on_the_dopant_percent": 3.7, "mostly_in_its_shell": "s", "on_the_replaced_atom_when_undoped_percent": 0.9}, "scattering_potential_for_electrons_eV_ang3": 230.0, "notes": ["The dopant's effect on the Fermi level's depth is uncertain. Against the uniform background it's -0.03 eV by the sampled k-points, but -0.07 eV by the two cells' own k-meshes, of a depth of 1.09 eV."]}, "LAK, a meta-GGA made for gaps and bonding": {"k_mesh": "3×3×3, through Γ", "spin": "It was run without spin.", "outcome": "Each dopant gives 2 free electrons to the host's conduction band, or 9.5×10²⁰ cm⁻³.", "undoped_gap_eV": 1.917, "gap_change_eV": -0.092, "conduction_edge": {"shift_eV": -0.109, "weight_kept_percent": 97, "on_the_dopant_percent": 2.7}, "valence_edge": {"shift_eV": -0.017, "weight_kept_percent": 92, "on_the_dopant_percent": 0.0}, "free_electrons": {"with_the_dopant": {"fermi_level_above_the_conduction_edge_eV": 1.152, "fermi_level_above_the_valence_edge_eV": 2.976, "absorption_edge's_rise_eV": 1.069, "optical_mass_in_electron_masses": 0.384, "unscreened_plasma_energy_eV": 1.85}, "undoped_in_a_uniform_background": {"gap_change_eV": -0.005, "fermi_level_above_the_conduction_edge_eV": 1.174, "absorption_edge's_rise_eV": 1.178, "optical_mass_in_electron_masses": 0.391, "unscreened_plasma_energy_eV": 1.83}, "undoped_with_rigid_bands": {"fermi_level_above_the_conduction_edge_eV": 1.172, "absorption_edge's_rise_eV": 1.182, "optical_mass_in_electron_masses": 0.392, "unscreened_plasma_energy_eV": 1.83, "states_at_the_fermi_level_per_eV_cm3": 1.6e+21}}, "band_at_the_fermi_surface": {"slope_over_the_undoped_band's": 1.02, "with_only_the_seven_nearest_put_down_to_the_array": 1.02, "with_the_array's_own_slowing": 0.84, "weight_kept_percent": 93, "on_the_dopant_percent": 2.6, "mostly_in_its_shell": "s", "on_the_replaced_atom_when_undoped_percent": 0.9}, "scattering_potential_for_electrons_eV_ang3": 160.0, "notes": ["The dopant's effect on the Fermi level's depth is uncertain, as another method's note shows."]}, "no_result": {"HSE06": "It wasn't run in this cell."}, "agreement": "The methods agree on the number of free carriers. At the undoped lattice the gap narrows in r²SCAN, TASK and LAK. Against the rigid bands', the optical mass changes by no more than 8% in r²SCAN, TASK and LAK."}, "run_times": ["PBEsol relaxation of a doped cell in VASP, 25 runs (40 to 80 atoms): 95 to 2,165 s each on 8 vCPUs (AMD EPYC, Intel Xeon).", "r²SCAN relaxation of a doped cell in VASP, 12 runs (40 to 160 atoms): 1,078 to 12,097 s each on 32 vCPUs (AMD EPYC, Intel Xeon).", "r²SCAN relaxation of a doped cell in VASP, 5 runs (40 atoms): 198 to 3,810 s each on 16 vCPUs (AMD EPYC).", "r²SCAN bands of the doped cell in VASP (160 atoms): 6,526 s on 32 vCPUs (Intel Xeon).", "r²SCAN bands of the undoped cell in VASP (160 atoms): 3,623 s on 32 vCPUs (Intel Xeon).", "r²SCAN bands of the undoped cell with carriers in a uniform background in VASP (160 atoms): 4,944 s on 32 vCPUs (AMD EPYC).", "TASK bands of the doped cell in VASP (160 atoms): 7,124 s on 32 vCPUs (AMD EPYC).", "TASK bands of the undoped cell in VASP (160 atoms): 4,369 s on 32 vCPUs (Intel Xeon).", "TASK bands of the undoped cell with carriers in a uniform background in VASP (160 atoms): 4,701 s on 32 vCPUs (AMD EPYC).", "LAK bands of the doped cell in VASP (160 atoms): 6,528 s on 32 vCPUs (Intel Xeon).", "LAK bands of the undoped cell in VASP (160 atoms): 3,950 s on 32 vCPUs (Intel Xeon).", "LAK bands of the undoped cell with carriers in a uniform background in VASP (160 atoms): 3,936 s on 32 vCPUs (Intel Xeon).", "r²SCAN stress of the doped cell in VASP (160 atoms): 9,654 s on 32 vCPUs (AMD EPYC).", "r²SCAN stress of the undoped cell in VASP (160 atoms): 5,708 s on 32 vCPUs (Intel Xeon)."]}